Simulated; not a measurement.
{"formula": "Ba2PtGa", "space_group": "R3m", "property": "phonon-limited electrical resistivity", "method": {"name": "An attempt at harmonic phonons and their coupling to each spin's electrons by linear response in PBEsol, without spin–orbit coupling", "program": "dft", "known_error": "It leaves out magnons and disorder of the spins, and in our tests it gave 0.24 to 0.79 times the measured resistivities of seven magnets that are ordered at 300 K, and Fe's current a polarisation of 21%, against 77% measured in a film (arXiv:2412.20531)."}, "notes": ["It's in PBEsol since we don't run r²SCAN's linear response on magnets."], "caution": "The crystal's structure or ground state is in some doubt; see the notes after the results.", "structure": {"cell": {"a": 4.483, "c": 25.746}, "sites": [["Ba", "3a", 0, 0, 0], ["Ba", "3a", 0, 0, 0.1649], ["Pt", "3a", 0, 0, 0.4162], ["Ga", "3a", 0, 0, 0.749]], "relaxed_in": "r²SCAN+rVV10", "starting_structure": "a calculated one from the Alexandria database"}, "values": {"resistivity_300K_microohm_cm": null}, "ground_state": {"method": "r²SCAN+rVV10", "program": "dft", "energy_above_hull_meV_per_atom": 28, "magnetic_order": "ferromagnetic", "kind_of_order_is_decided_in_this_method": false}, "notes_on_the_results": {"notes": ["No value is given. PBEsol loses its moments, so the response would be of another state than the ground state's. Either state may be the real one.", "The remaining notes are on the crystal's structure and ground state.", "The magnetic order is undecided, since no order with opposed spins was tried. DFT often gives a metal weak moments that the real one lacks, so this one's may not be real."]}, "run_times": {"this_property": ["PBEsol single point (4 atoms, 64 k-points, spin-polarised): 5 s on 4 vCPUs (Intel Xeon 6975P-C).", "PBEsol relaxation (4 atoms, 338 k-points, 6 steps): 23 s on 4 vCPUs (Intel Xeon).", "PBEsol relaxation, 2 runs (4 atoms, 1,728 k-points): 24 s (5 steps) and 25 s (spin-polarised, 2 steps) on 16 vCPUs (Intel Xeon).", "Together these used 15 vCPU-minutes."]}}